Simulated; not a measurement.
{"formula": "La3Sb3N", "space_group": "C2/m", "property": "Bader charges", "method": {"name": "r²SCAN+rVV10, with Bader's analysis of the density", "program": "our DFT code", "known_error": "In our tests on over 100 crystals, our DFT code's and VASP's mean charges of an element differed by 0.01 e in the median, and by about 0.3 e at most, in perchlorates, where our DFT code's match a calculation with all the electrons."}, "notes": ["Sites are numbered by element in the order of the structure's list, and are given only where an element's atoms differ by 0.05 e or more.", "A Bader charge is not an oxidation state: in a salt it's usually smaller, and in an alloy it also counts how the atoms share the space.", "Our own script averages the atoms' charges, and gives any maximum of the density on a bond between two like atoms of a non-metal or metalloid to those atoms.", "Electrons between the atoms, as in an electride, count as an atom's unless the density has a maximum there.", "The values leave out spin–orbit coupling."], "values": {"mean_charges_e": {"La": 1.64, "Sb": -1.09, "N": -1.67}, "charges_of_unlike_sites_e": {"La1": 1.71, "La2": 1.61, "Sb1": -0.9, "Sb2": -1.56, "Sb3": -0.8}, "mean_basin_volumes_Å3": {"La": 23.6, "Sb": 39.2, "N": 15.4}}, "structure": {"cell": {"a": 8.188, "b": 11.411, "c": 8.93, "beta": 102.59}, "sites": [["La", "4i", 0.1519, 0, 0.3822], ["La", "8j", 0.2245, 0.3334, 0.2391], ["Sb", "4g", 0, 0.125, 0], ["Sb", "4h", 0, 0.3015, 0.5], ["Sb", "4i", 0.3701, 0, 0.0807], ["N", "4i", 0.153, 0, 0.6442]], "relaxed_in": "r²SCAN+rVV10", "starting_structure": "a calculated one from the Alexandria database"}, "ground_state": {"method": "r²SCAN+rVV10", "program": "our DFT code", "energy_above_hull_meV_per_atom": 43, "magnetic_order": "none"}, "run_times": {"this_property": ["Our DFT code, r²SCAN+rVV10 single point with Bader charges (14 atoms, 245 k-points): 32 s on 16 vCPUs (AMD EPYC)."]}}